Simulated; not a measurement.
{"formula": "Sr12P6O", "space_group": "R-3", "property": "band gap", "method": {"name": "HSE06, without phonons or spin–orbit coupling", "program": "dft", "known_error": "In our tests HSE06 left no gap in two magnets that are measured to have one of about 1 eV or more."}, "notes": ["The calculation keeps the crystal's symmetry, so it could miss a gap that needs orbitals or charges to order, or atoms to pair.", "The remaining notes are on the crystal's structure and ground state.", "r²SCAN+rVV10 can give a metal moments that are too large, or that the real one lacks, and can choose the wrong order."], "caution": "The crystal's structure or ground state is in some doubt; see the notes after the results.", "values": {"band_gap_eV": 0.0}, "structure": {"cell": {"a": 13.003, "c": 12.385}, "sites": [["Sr", "18f", 0.0325, 0.2122, 0.3962], ["Sr", "18f", 0.047, 0.1915, 0.8839], ["P", "18f", 0.0556, 0.2805, 0.6501], ["O", "3a", 0, 0, 0]], "relaxed_in": "r²SCAN+rVV10", "starting_structure": "a calculated one from the Alexandria database"}, "ground_state": {"method": "r²SCAN+rVV10", "program": "dft", "energy_above_hull_meV_per_atom": 121, "band_gap_eV": 0.0, "magnetic_order": "ferromagnetic", "kind_of_order_is_decided_in_this_method": false}, "notes_on_the_results": {"notes": ["Neither spin has a gap at the Fermi level in HSE06.", "The remaining notes are on the crystal's structure and ground state.", "The magnetic order is undecided, since a rougher run with opposed spins, which are slight within the atomic spheres, ended near or below parallel spins and wasn't followed up."]}, "run_times": {"this_property": ["HSE06 single point with band energies (19 atoms, 28 k-points, bands at 6 k-points, spin-polarised): 61 s on 32 vCPUs (Intel Xeon)."]}}